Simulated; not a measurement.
{"formula": "ErP5O14", "space_group": "C2/c", "property": "effective masses", "method": {"name": "r²SCAN without spin–orbit coupling or phonons, as the bare bands' conductivity masses, averaged over each edge's carriers at 300 K", "program": "Our DFT code and BoltzTraP2 26.3.1"}, "notes": ["A carrier's mass is the harmonic mean over directions.", "The distance to the next band is the least at one k-point, among the states within 0.1 eV of the edge.", "A density-of-states mass gives the effective density of states at 300 K, and can lie under the conductivity mass where a band isn't parabolic.", "Real 4f levels, which are left out, can lie within the gap, and then take the place of a band edge.", "Coordinates of k are in the reciprocal axes of the conventional cell.", "The remaining notes are on the crystal's structure and ground state.", "Er is calculated as trivalent, with its 4f electrons held in the core, so their moment and levels are left out. Its PAW file is pslibrary's, regenerated with an added f projector that was set by agreement with VASP.", "The gap in r²SCAN is usually too narrow, but the 4f levels that are left out, above all Pr's and Tb's, can really lie inside a wide gap, and make the real one narrower still."], "caution": "Some of these results are doubtful; see the notes after them.", "structure": {"cell": {"a": 12.867, "b": 12.748, "c": 12.387, "beta": 91.37}, "sites": [["Er", "4e", 0, 0.0194, 0.25], ["Er", "4e", 0, 0.4684, 0.25], ["P", "8f", 0.0242, 0.35, 0.5337], ["P", "8f", 0.1453, 0.0339, 0.9993], ["P", "8f", 0.1492, 0.1686, 0.6031], ["P", "8f", 0.1757, 0.2478, 0.2604], ["P", "8f", 0.1827, 0.3642, 0.8907], ["O", "8f", 0.0246, 0.4, 0.4269], ["O", "8f", 0.06, 0.4043, 0.6338], ["O", "8f", 0.0771, 0.0653, 0.0883], ["O", "8f", 0.0861, 0.2407, 0.5225], ["O", "8f", 0.09, 0.1283, 0.6934], ["O", "8f", 0.0916, 0.3025, 0.9437], ["O", "8f", 0.111, 0.0385, 0.8856], ["O", "8f", 0.114, 0.154, 0.2852], ["O", "8f", 0.1264, 0.3486, 0.2314], ["O", "8f", 0.1528, 0.4528, 0.8216], ["O", "8f", 0.1933, 0.0826, 0.5259], ["O", "8f", 0.2434, 0.274, 0.8352], ["O", "8f", 0.2455, 0.2372, 0.636], ["O", "8f", 0.2495, 0.3972, 0.9929]], "relaxed_in": "r²SCAN", "starting_structure": "a calculated one from the Materials Project"}, "values": {"electron_mass_mₑ": 0.55, "electron_masses_by_direction_mₑ": {"at 3° from c": 0.6, "across that direction": 0.53}, "electron_density_of_states_mass_mₑ": 0.54, "effective_density_of_conduction_states_at_300_K_per_cm3": 1e+19, "conduction_bottom_at": "Γ", "distance_to_the_next_conduction_band_eV": 0.62, "hole_mass_mₑ": 7.1, "hole_masses_by_direction_mₑ": {"along c": 3.8, "along a": 11, "along b": 15}, "hole_density_of_states_mass_mₑ": 5.2, "effective_density_of_valence_states_at_300_K_per_cm3": 2.9e+20, "valence_top_at": "zone-boundary point k = (1, 0, 0)", "distance_to_the_next_valence_band_eV": 0.0}, "ground_state": {"method": "r²SCAN", "program": "our DFT code", "energy_above_hull_meV_per_atom": 0, "magnetic_order_without_4f_moments": "none"}, "notes_on_the_results": {"on_the_method": {"known_error": "We have no test on bands as narrow as its holes', whose masses depend strongly on the functional, and whose real carriers often hop as small polarons."}}, "run_times": {"this_property": ["Our DFT code, r²SCAN single point with band energies, 6 runs (80 atoms, 12 k-points): from 17 s (bands at 23 k-points) to 5.9 min (bands at 320 k-points) on 16 vCPUs, summing to 19 min.", "BoltzTraP2, band interpolation and Boltzmann transport (80 atoms, 15 bands, 435 irreducible k-points): 9 s on 4 vCPUs (AMD EPYC).", "Together these used 5.2 vCPU-hours."]}}